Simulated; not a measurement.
{"formula": "Sc4ZrCo", "space_group": "C2/m", "property": "plasma frequency and Fermi velocity", "method": {"name": "r²SCAN", "program": "The DFT code and BoltzTraP2 26.3.1", "known_error": "In our tests on 28 metals, its plasma frequencies missed the measured ones by 13% in the median and were mostly too high, most of all in the magnets Fe and FeSn, at 1.7 and 2.6 times the measured."}, "notes": ["BoltzTraP2 interpolated the bands from 1171 irreducible k-points. The sums over the Fermi surface are at 300 K, without spin–orbit coupling. The plasma frequency is Drude's, unscreened. All electrons are taken to have one mean free path λ, which isn't calculated. Correlations that make electrons heavier are left out.", "These are the figures of the magnetic order that is given, and can change much with that order.", "The remaining notes are on the crystal's structure and ground state.", "r²SCAN puts the magnetic metals Cr, Fe and Co too low in energy beside many of their compounds, so one that has been made can seem unstable, most of all where that element is among its competing phases.", "r²SCAN can give a metal moments that are too large, or that the real one lacks, and can choose the wrong order."], "structure": {"cell": {"a": 11.097, "b": 3.271, "c": 7.613, "beta": 111.46}, "sites": [["Sc", "4i", 0.3337, 0, 0.2056], ["Sc", "4i", 0.3682, 0, 0.6352], ["Zr", "2a", 0, 0, 0], ["Co", "2c", 0, 0, 0.5]], "relaxed_in": "r²SCAN", "starting_structure": "a calculated one from the Alexandria database"}, "values": {"plasma_frequency_eV": 2.61, "rms_fermi_velocity_1e5_m_per_s": 2.49, "resistivity_times_mean_free_path_1e-16_ohm_m2": 19.5, "lowest_plasma_frequency_eV": 2.14, "highest_plasma_frequency_eV": 3.1, "resistivity_times_mean_free_path_along_best_axis_1e-16_ohm_m2": 15.1, "resistivity_times_mean_free_path_along_worst_axis_1e-16_ohm_m2": 26.5, "spin_polarisation_of_current_percent": 9}, "ground_state": {"method": "r²SCAN", "program": "dft", "energy_above_hull_meV_per_atom": 57, "magnetic_order": "ferrimagnetic"}, "notes_on_the_results": {"notes": ["The plasma frequency is 3.10 eV along b, 2.51 at 9° from a and 2.14 at 9° from the normal to the ab plane, with a root mean square of 2.61.", "The resistivity times λ is 15.1 × 10⁻¹⁶ Ω m² along b, 20.0 at 3° from a and 26.5 at 3° from the normal to the ab plane, with a harmonic mean of 19.5.", "The mean plasma frequency is 1.92 eV for the majority spin and 1.76 eV for the minority spin, which add in squares. In these sums the two spins have 0.62 and 0.28 states per eV and atom, with root-mean-square velocities of 2.21 and 3.04 × 10⁵ m/s. With one relaxation time, the current's spin polarisation is 9%, in favour of the majority spin."]}, "run_times": {"this_property": ["r²SCAN single point with band energies, 6 runs (6 atoms, 960 k-points, spin-polarised): from 37 s (bands at 168 k-points) to 46 s (bands at 586 k-points) on 16 vCPUs (AMD EPYC), summing to 4.2 min.", "BoltzTraP2, band interpolation and Boltzmann transport, 3 runs (6 atoms, 11 bands): from 5 s (168 irreducible k-points) to 9 s (1,171 irreducible k-points) on 4 vCPUs (AMD EPYC), summing to 20 s.", "Together these used 69 vCPU-minutes."]}}